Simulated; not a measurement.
{"formula": "Ag2MnF8", "space_group": "P-3m1", "property": "effective masses", "method": {"name": "r²SCAN+U without spin–orbit coupling or phonons, as the bare bands' conductivity masses, averaged over each edge's carriers at 300 K", "program": "The DFT code and BoltzTraP2 26.3.1", "known_error": "We have no test on magnets, whose masses depend strongly on the functional and the U."}, "notes": ["A carrier's mass is the harmonic mean over directions.", "The distance to the next band is the least at one k-point, among the states within 0.1 eV of the edge.", "The moments are held in their order, which a real crystal may have lost at 300 K. Another order, even of nearly the same energy, can halve or double a heavy mass.", "These masses can depend strongly on the U, and with the same U two codes differed by a quarter in one of our tests. Real carriers in such a crystal may hop as small polarons, which are left out.", "The remaining notes are on the crystal's structure and ground state.", "r²SCAN+U can choose the wrong magnetic order, or give one to a crystal that really has none."], "caution": "Some of these results are doubtful; see the notes after them.", "structure": {"cell": {"a": 6.419, "c": 4.142}, "sites": [["Ag", "2d", "1/3", "2/3", 0.2127], ["Mn", "1a", 0, 0, 0], ["F", "2d", "1/3", "2/3", 0.715], ["F", "6i", 0.1354, 0.8646, 0.2422]], "relaxed_in": "r²SCAN+U (U = 1.7 eV on Mn)", "starting_structure": "a calculated one from the Alexandria database"}, "values": {"electron_mass_mₑ": 1.1, "electron_masses_by_direction_mₑ": {"in the ab plane": 7.0, "along c": 0.4}, "electron_density_of_states_mass_mₑ": 4.2, "effective_density_of_conduction_states_at_300_K_per_cm3": 2.1e+20, "distance_to_the_next_conduction_band_of_its_spin_eV": 0.03, "hole_mass_mₑ": 0.56, "hole_masses_by_direction_mₑ": {"in the ab plane": 7.3, "along c": 0.2}, "hole_density_of_states_mass_mₑ": 3.6, "effective_density_of_valence_states_at_300_K_per_cm3": 1.7e+20, "distance_to_the_next_valence_band_of_its_spin_eV": 0.0}, "ground_state": {"method": "r²SCAN+U", "program": "dft", "energy_above_hull_meV_per_atom": 76, "magnetic_order": "antiferromagnetic"}, "notes_on_the_results": {"notes": ["The gap of these bands, 0.67 eV, is well under HSE06's, 2.45, but HSE06 can overstate the gaps of such compounds, so either may be the nearer.", "The magnetic cell is twice as large as the crystal's primitive cell. That folds the bands, so the next band can be the same one, brought from another wavevector.", "The remaining notes are on the crystal's structure and ground state.", "Another structure of this formula, one from Alexandria in space group C2/m, lies 37 meV per atom below the crystal.", "The crystal has moments on Ag, which has no U, and in our tests on such compounds the gap in r²SCAN+U was typically a third of HSE06's."]}, "run_times": {"this_property": ["r²SCAN+U single point with band energies, 6 runs (22 atoms, 144 k-points, spin-polarised): from 14 s (bands at 31 k-points) to 77 s (bands at 320 k-points) on 16 vCPUs (AMD EPYC), summing to 5.2 min.", "BoltzTraP2, band interpolation and Boltzmann transport (22 atoms, 16 bands, 703 irreducible k-points): 36 s on 4 vCPUs (AMD EPYC).", "Together these used 86 vCPU-minutes."]}}